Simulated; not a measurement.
{"formula": "ThMn2", "space_group": "P6_3/mmc", "property": "magnetocrystalline anisotropy and orbital moments", "method": {"name": "r²SCAN with spin–orbit coupling, in the projected form, by second variation, summed by tetrahedra, without the spins' canting", "program": "dft", "known_error": "On 20 ferromagnetic metals in our tests, given their measured structures and orders, it had the measured easy direction for 16 and the anisotropy constant within a factor of two for 10, but another order can reverse its sign. r²SCAN has no unique form for spins that can tilt. On 60 random magnets with small cells, in the DFT code but with smearing, older PAW data and coarser k-meshes, the spin–orbit part in its multicollinear form, which we trust less, differed from the projected form's by a median of 21%, and had the other sign for 6."}, "notes": ["With so heavy an element, second variation can be a third off a self-consistent result.", "The anisotropy is for 0 K, and includes the dipolar energy. We haven't tested the orbital moments against measurements.", "The remaining notes are on the crystal's structure and ground state.", "A non-collinear magnetic order, of which none was calculated, may be lower.", "r²SCAN can give a metal moments that are too large, or that the real one lacks, and can choose the wrong order.", "r²SCAN's large moments on Mn made several metals' volumes over 5% too large in our tests."], "caution": "The crystal's structure or ground state is in some doubt; see the notes after the results.", "values": {"anisotropy_constant_MJ_per_m3": 2.7, "anisotropy_energy_meV_per_magnetic_atom": 0.52, "easy_axis": "c", "hard_axis": "a", "direction_is_clear_of_the_k_point_error": true, "orbital_moments_μB": {"spins along c": {"Th": 0.009, "Mn1": -0.054, "Mn2": -0.023}, "spins along [120]": {"Th": 0.003, "Mn1": -0.024, "Mn2": -0.035}}}, "structure": {"cell": {"a": 5.569, "c": 9.137}, "sites": [["Th", "4f", "1/3", "2/3", 0.0636], ["Mn", "2a", 0, 0, 0], ["Mn", "6h", 0.8334, 0.6668, 0.25]], "relaxed_in": "r²SCAN", "starting_structure": "a calculated one from the Materials Project"}, "ground_state": {"method": "r²SCAN", "program": "dft", "energy_above_hull_meV_per_atom": 8, "magnetic_order": "ferrimagnetic"}, "notes_on_the_results": {"notes": ["In the calculated order, spins are opposed in 2/3 of the Mn2–Mn2 pairs at 2.78 Å and in 2/3 of the Mn1–Mn2 pairs at 2.79 Å. An element's sites are numbered as they come in the structure. The real crystal's pattern can be another.", "Spin–orbit coupling is added to the collinear state by second variation. In r²SCAN the spin moments within atomic spheres are Th 0.04; Mn1 3.82; Mn2 3.80 and −3.76 μB.", "The easiest direction is c. Spins along [120] cost 0.52 meV per magnetic atom more, and along a, the hardest, 0.73. The barrier between the first two is K = 2.70 MJ/m³, to within about 0.56 from the k-points and how they are summed. The order has less symmetry than the crystal, and these directions are for one of its domains.", "In meV per magnetic atom, the energy along [120] less that along c is made of +0.71 from spin–orbit coupling in second variation with smearing, −0.22 from removing the smearing and +0.03 from the dipolar fields between the atoms (without a sample's shape). Half the change in each element's spin–orbit energy is Th +0.43, Mn +0.04. That splits what two elements cause together equally between them, and would add up to the first part if second order were exact.", "Orbital moments are means over a site's atoms, projected on orthogonalised (Löwdin) atomic orbitals, in second variation, and positive where parallel to the atom's spin.", "The dipolar part is summed over the spin density of the run without spin–orbit coupling. It leaves out each atom's field on itself, taking an atom to be all the points that lie nearest to it.", "In its projected form, r²SCAN sees the spin density only along the direction that is being tested, so a tilt of the spins away from that direction has no exchange field. Symmetry lets the spins cant when they lie along some of these directions. The projected form leaves out the energy of that canting, which can exceed the whole anisotropy, and reverse its sign.", "The finest k-mesh has 4,860 points. The directions' energies are summed on it by tetrahedra, which have no smearing but converge more slowly with the k-mesh. The density, the spin and orbital moments and the elements' shares have a Gaussian smearing of 0.1 eV. The PAW data and the cutoff, of 528 eV, are the defaults of the DFT code.", "The remaining notes are on the crystal's structure and ground state.", "In its magnetic order, a distortion strains the crystal by up to 0.6% and shifts atoms by up to 0.05 Å, which is averaged out in the structure that is given."]}, "run_times": {"this_property": ["r²SCAN single point (12 atoms, 180 k-points, spin-polarised): 18 s on 8 vCPUs (Intel Xeon).", "NumPy and SciPy, dipolar sum over the spin density: 4 s on 8 vCPUs (Intel Xeon).", "r²SCAN single point with force-theorem magnetic anisotropy, continued from the converged state, 2 runs (12 atoms, 180 k-points, spin-polarised): 3.3 min (1,440-point k-mesh for the non-self-consistent bands) and 6.8 min (4,860-point k-mesh for the non-self-consistent bands) on 8 vCPUs (Intel Xeon).", "Together these used 84 vCPU-minutes."]}}